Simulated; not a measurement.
{"formula": "La2Sc2O5", "space_group": "Imma", "property": "surface energy and work function", "of": {"face": "(0 1 1)", "termination": "half a plane of Sc, with O at 0.17 Å beneath it as cut"}, "method": {"name": "r²SCAN on a slab", "program": "dft", "known_error": "In our r²SCAN tests, work functions were 0.2 eV too low on average and up to 0.7 (37 faces of 16 crystals), and five elements' mean surface energies within 21% of measurement; compounds' are untested."}, "notes": ["The surface stress is rough: in our test on one face of a metal, it went from 0.8 to 1.9 N/m with the mesh and the thickness.", "The cut leaves half of one plane on each side, and a face that ends in a whole plane can have very different values.", "The slab is bare and stoichiometric. A learned potential (PET-OMat) chose its cut and starting positions, from which r²SCAN relaxed it, with its middle held. A reconstruction may have been missed, and no other thickness was tried."], "caution": "Some of these results are doubtful; see the notes after them.", "values": {"surface_energy_J_per_m2": 1.38, "work_function_eV": 2.89, "tensile_surface_stress_averaged_over_directions_N_per_m": 0.7, "outer_atoms_move_out_from_slab_middle_A": {"Sc": -0.26}}, "structure": {"cell": {"a": 5.679, "b": 16.075, "c": 5.738}, "sites": [["La", "8h", 0, 0.1278, 0.4915], ["Sc", "4a", 0, 0, 0], ["Sc", "4e", 0, 0.25, 0.9809], ["O", "4c", 0.25, 0.25, 0.25], ["O", "8g", 0.25, 0.0313, 0.25], ["O", "8h", 0, 0.1257, 0.9067]], "relaxed_in": "r²SCAN", "starting_structure": "a calculated one from the Alexandria database", "slab": {"atoms": 72, "thickness_A": 10.8, "surface_cell": {"a": 8.99, "b": 11.36, "gamma": 108.4}}}, "ground_state": {"method": "r²SCAN", "program": "dft", "energy_above_hull_meV_per_atom": 88, "magnetic_order": "none"}, "notes_on_the_results": {"notes": ["Relaxing moves O atoms by up to 1.2 Å, so the values are of a face that has rearranged, and may no longer end as it was cut.", "The cut breaks 8.3 La–O (2.38 Å), 8.3 La–Sc (3.43 Å) and 6.2 Sc–O (2.08 to 2.09 Å) bonds per nm², for the two new faces together.", "Another cut of this face gives 1.45 J/m².", "The remaining notes are on the crystal's structure and ground state.", "The ground state's bands, in r²SCAN, touch or overlap only slightly, and that functional can close a real gap."]}, "run_times": {"this_property": ["The learned potential PET-OMat, first guess at the structure, which DFT may not use (18 atoms): 8 s on 4 vCPUs (AMD EPYC).", "The learned potential PET-OMat, screening and relaxations of candidate slabs, 4 runs (at most 112 atoms): from 2.8 min (1 face) to 12 min (14 faces) on 16 vCPUs (AMD EPYC), summing to 22 min.", "r²SCAN relaxation in a fixed cell, 5 runs (cell with vacuum): from 84 s (54 atoms, 25 k-points, 7 steps) to 4.2 min (72 atoms, 21 k-points, 9 steps) on 16 vCPUs, summing to 16 min.", "r²SCAN single point, 2 runs: 78 s (18 atoms, 833 k-points) and 11 min (54 atoms, 49 k-points, cell with vacuum) on 4 vCPUs.", "r²SCAN single point, 8 runs: from 67 s (36 atoms, 420 k-points) to 4.8 min (72 atoms, 35 k-points, cell with vacuum) on 16 vCPUs, summing to 17 min.", "r²SCAN single point with band energies (54 atoms, 49 k-points, bands at 13 k-points, cell with vacuum): 6 s on one H100 GPU.", "Together these used 16 vCPU-hours and 6 s of an H100.", "These runs were for 5 cuts of its faces together."]}}